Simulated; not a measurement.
{"formula": "Ba4SnF10", "space_group": "I4/m", "property": "Raman spectrum", "method": {"name": "harmonic modes at Γ, from force constants, Born charges and Raman tensors by perturbation theory in r²SCAN, with Placzek's formula for a powder's areas at 532 nm and 300 K, off resonance", "program": "The DFT code, with our own scripts for the modes, their symmetries and their areas", "known_error": "In our tests on 40 insulators, half of 110 measured Raman lines were met within 1.4%, and nine in ten within 7%; none of those crystals had an imaginary mode at Γ."}, "notes": ["Strongest means of largest area. Widths aren't calculated, and a narrow line may stand taller.", "Only a few kinds of bond are examined in naming a mode's motion, so it may also stretch others.", "Wavevectors q are in the reciprocal axes of the conventional cell.", "The values leave out spin–orbit coupling.", "The remaining notes are on the crystal's structure and ground state.", "The gap of a halide in r²SCAN is typically 25 to 35% too narrow, by our tests."], "caution": "Some of these results are doubtful; see the notes after them.", "structure": {"cell": {"a": 9.671, "c": 6.123}, "sites": [["Ba", "8h", 0.2023, 0.3993, 0], ["Sn", "2a", 0, 0, 0], ["F", "4d", 0, 0.5, 0.25], ["F", "16i", 0.097, 0.1936, 0.2411]], "relaxed_in": "r²SCAN", "starting_structure": "a calculated one from the Alexandria database"}, "values": {"lines_allowed_by_symmetry": 16, "strongest_line_cm-1": null, "strongest_line_percent_of_area": null, "strongest_line_efficiency_1e-9_per_cm_per_sr": null, "total_efficiency_1e-9_per_cm_per_sr": null, "lines": [{"frequency_cm-1": 88, "symmetry": "Bg", "area_percent_of_strongest": null, "kinetic_energy_and_motion": "Ba 94%"}, {"frequency_cm-1": 88, "symmetry": "Ag", "area_percent_of_strongest": null, "kinetic_energy_and_motion": "Ba 95%"}, {"frequency_cm-1": 108, "symmetry": "Eg", "area_percent_of_strongest": null, "kinetic_energy_and_motion": "Ba 79%, F 21%"}, {"frequency_cm-1": 137, "symmetry": "Bg", "area_percent_of_strongest": null, "kinetic_energy_and_motion": "Ba 98%"}, {"frequency_cm-1": 139, "symmetry": "Ag", "area_percent_of_strongest": null, "kinetic_energy_and_motion": "Ba 97%"}, {"frequency_cm-1": 141, "symmetry": "Eg", "area_percent_of_strongest": null, "kinetic_energy_and_motion": "F 83%, Ba 17%"}, {"frequency_cm-1": 168, "symmetry": "Bg", "area_percent_of_strongest": null, "kinetic_energy_and_motion": "F 96%"}, {"frequency_cm-1": 175, "symmetry": "Eg", "area_percent_of_strongest": null, "kinetic_energy_and_motion": "F 99%; stretches Ba–F"}, {"frequency_cm-1": 201, "symmetry": "Ag", "area_percent_of_strongest": null, "kinetic_energy_and_motion": "F 95%; stretches Ba–F"}, {"frequency_cm-1": 211, "symmetry": "Eg", "area_percent_of_strongest": null, "kinetic_energy_and_motion": "F 97%; stretches Ba–F"}, {"frequency_cm-1": 243, "symmetry": "Bg", "area_percent_of_strongest": null, "kinetic_energy_and_motion": "F 99%; stretches Ba–F"}, {"frequency_cm-1": 244, "symmetry": "Eg", "area_percent_of_strongest": null, "kinetic_energy_and_motion": "F 100%; stretches Ba–F"}, {"frequency_cm-1": 252, "symmetry": "Bg", "area_percent_of_strongest": null, "kinetic_energy_and_motion": "F 98%; stretches Ba–F"}, {"frequency_cm-1": 253, "symmetry": "Ag", "area_percent_of_strongest": null, "kinetic_energy_and_motion": "F 98%; stretches Ba–F"}, {"frequency_cm-1": 306, "symmetry": "Ag", "area_percent_of_strongest": null, "kinetic_energy_and_motion": "F 98%"}, {"frequency_cm-1": 306, "symmetry": "Bg", "area_percent_of_strongest": null, "kinetic_energy_and_motion": "F 99%; stretches Ba–F"}], "optical_modes_by_where_symmetry_allows_them": {"Raman": "5Ag + 6Bg + 5Eg", "infrared": "5Au + 6Eu", "neither Raman nor infrared": "4Bu"}, "mean_electronic_permittivity": 2.5}, "ground_state": {"method": "r²SCAN", "program": "dft", "energy_above_hull_meV_per_atom": 53, "magnetic_order": "none"}, "notes_on_the_results": {"notes": ["By the unsettled areas, the line of largest area, at 244 cm⁻¹ and of symmetry Eg, has an efficiency of 26.5 × 10⁻⁹ per cm and steradian, and 58% of the area of all the lines. Together, they have 45.9 × 10⁻⁹ per cm and steradian.", "A spectrum might not resolve the strongest and the line at 243.3 cm⁻¹. As one line, they would have an efficiency of 37.7 × 10⁻⁹ per cm and steradian, but only vibrations that symmetry makes equal count as one line here.", "No strongest line or area counts as a value, since the structure is unstable as calculated.", "For the three strongest lines by the unsettled areas, the sites with at least 15% of the kinetic energy are: F2 (76%) and F1 (24%) in the Eg line at 244 cm⁻¹; F2 (98%) in the Bg line at 243 cm⁻¹; F1 (74%) and F2 (25%) in the Bg line at 252 cm⁻¹. An element's sites are numbered in the structure's order.", "An imaginary frequency means that in r²SCAN the crystal would distort along that vibration. Moving the atoms along the vibration at 89i cm⁻¹ would lower the space group to I4.", "An imaginary mode, Au at 89i cm⁻¹, isn't Raman-active, and so isn't among the lines.", "Its harmonic spectrum, by frozen waves, has a mode of 93i cm⁻¹ at q = (1/2, 0, 1/2), so the crystal may distort at 0 K, and all of this is for the undistorted structure."]}, "run_times": {"this_property": ["r²SCAN DFPT Γ-point phonons, permittivity and Born charges with their ground state (15 atoms, 32 k-points, further k-points of its own for the field's response): 21 s on 16 vCPUs (AMD EPYC).", "r²SCAN DFPT Raman tensors and χ⁽²⁾ with their ground state (15 atoms, 3×3×3 k-mesh, further k-points of its own for the field's response): 33 s on 16 vCPUs (Intel Xeon).", "Together these used 14 vCPU-minutes."]}}